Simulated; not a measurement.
{"formula": "Sr2SnTe4", "space_group": "Ama2", "property": "Mössbauer parameters", "of": {"nucleus": "119Sn"}, "method": {"name": "r²SCAN+rVV10", "program": "dft", "known_error": "In our tests its isomer shifts missed 27 measured ones by 0.12 mm/s on average, and its splittings were typically a quarter off, and too large for tin(II)."}, "notes": ["The parameters are for atoms at rest. Velocities are for the γ ray of 23.87 keV. The splitting has the sign of eQVzz, for the excited level's tabulated quadrupole moment Q of −132 mb (Stone, IAEA, INDC(NDS)-0833, 2021).", "The isomer shift is against CaSnO₃ or SnO₂, from the density at the nucleus by a straight line that is fitted to the measured shifts of 27 sites. How well it ranks similar crystals hasn't been tested.", "Spin–orbit coupling is left out, which can move the gradients at and beside Sn and Te. In our tests it moved some heavy elements' by next to nothing, and Bi's in Bi₂Se₃ by over half.", "The remaining notes are on the crystal's structure and ground state.", "Without spin–orbit coupling, a narrow gap in r²SCAN+rVV10 of a compound of Sb, Te, Hg or Tl can be too wide as well as too narrow.", "With spin–orbit coupling a gap in r²SCAN+rVV10 is usually too narrow, so it needn't be nearer the real one than the gap without."], "values": {"sites": {"Sn": {"isomer_shift_mm_per_s": 1.83, "quadrupole_splitting_mm_per_s": -0.26, "Vzz_1e21_V_per_m2": 3.08, "asymmetry": 0.09, "Vzz_axis": "towards a neighbouring Te"}}}, "structure": {"cell": {"a": 11.284, "b": 11.349, "c": 8.068}, "sites": [["Sr", "4a", 0, 0, 0], ["Sr", "4b", 0.25, 0.2034, 0.4517], ["Sn", "4b", 0.25, 0.2764, 0.9721], ["Te", "4b", 0.25, 0.0628, 0.8021], ["Te", "4b", 0.25, 0.4452, 0.7276], ["Te", "8c", 0.0482, 0.2786, 0.1645]], "relaxed_in": "r²SCAN+rVV10", "starting_structure": "a guess, made by putting other elements into another crystal's structure, and relaxing or resizing it with learned potentials"}, "ground_state": {"method": "r²SCAN+rVV10", "program": "dft", "energy_above_hull_meV_per_atom": 48, "magnetic_order": "none"}, "notes_on_the_results": {"notes": ["By Löwdin's projections, Sn's valence shell holds 1.35 s and 2.28 p electrons, of which the p orbital along the axis of Vzz holds 0.75 electrons, and the two across it 0.77 each on average. These counts move charge from anions to cations, so they compare only between sites with like neighbours, and to about 0.03 electron. In our tests an imbalance of under 0.2 electron followed the gradient poorly. In a few test crystals an s electron was worth about +3.6 mm/s of shift, and a p electron −0.4."]}, "run_times": {"this_property": ["r²SCAN+rVV10 single point with electric field gradients (14 atoms, 96 k-points): 23 s on 16 vCPUs (AMD EPYC).", "r²SCAN+rVV10 single point (14 atoms, 96 k-points): 29 s on 16 vCPUs (AMD EPYC).", "Together these used 14 vCPU-minutes."]}}